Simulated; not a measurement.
{"fragment": "cyclo[CCCHCHCH]", "formula": "C5H3", "face": "θ-CuAl₂(001)", "about": "Part of a network of reactions for the thermal atomic layer deposition of CuAl2 on itself. The slab was cut from the crystal at rev-vdW-DF2's lattice (a = 6.044, c = 4.870 Å), and is 7.1 Å thick, with its lowest 55% of atoms held and Al outermost. In rev-vdW-DF2 it had the lowest surface energy of 29 endings of 9 low-index faces that aren't polar, each in its smallest cell, at chemical potentials midway between those of the film's equilibria with its two neighbouring solids. In rev-vdW-DF2's tests of this slab with Cl, CO and an adatom, a finer k-mesh than the energies' moved an energy of adsorption by up to 0.07 eV (5.8%), a wider cell (where the site was the same) by 0.02 eV (1.8%), and more held layers by 0.10 eV (8.0%), where the percentages are of those energies' mean size. The film is taken to be this form of the crystal, though it may grow in another, or be amorphous.", "method": "Plane-wave PAW DFT. rev-vdW-DF2 made the structures and vibrations, from starts that learned potentials proposed, and r²SCAN+rVV10, optB88-vdW and RPBE are single points on those structures. optB88-vdW is close kin to rev-vdW-DF2, so their agreement shows little, and RPBE has no dispersion, so it binds large fragments too weakly. A star marks what is adsorbed. Each fragment is alone in its cell on a clean face, where a film that grows is crowded and rough. Energies are electronic, with no zero-point energy unless they say so. The slab is Al64Cu24, with its lowest 48 atoms held, in a cell of 1.46 nm² by 25 Å, with a dipole correction. Its k-mesh is 3×3 for structures and 3×3 for energies, which are extrapolated from a Gaussian smearing of 0.2 eV. Each energy had a search for lower electronic states. rev-vdW-DF2's also tested for a magnet, and the other methods have spin only where it found one. Free molecules and solids were relaxed in rev-vdW-DF2 too, in cells and meshes of their own, and each method has one cutoff for them and the slab. Atoms count as bonded within 1.22 times the sum of their covalent radii plus 0.1 Å, and hollows of different stacking aren't told apart. Wavenumbers are with the slab held still, so by the reduced mass the stretch of a bond to one of its atoms is too low, by up to about half where that atom is much the lighter.", "search": "The learned potential PET-MAD relaxed 112 starts, which were made by docking it at random sites. It then tried 96 changes to the lowest. Another learned potential relaxed 144 more starts. DFT relaxed 5 of the proposed structures.", "known_errors": ["Against 9 binding energies of H, O and small molecules on Ru, Rh and Ir, derived from measurements, the mean absolute error was 0.33 eV (29% of the mean size) in rev-vdW-DF2, 0.49 (43%) in r²SCAN+rVV10, 0.33 (29%) in optB88-vdW and 0.29 (25%) in RPBE. In rev-vdW-DF2, all of them were too strong. RPBE's error is mostly that of NH₃ and two alkanes, which it binds too weakly or not at all. In rev-vdW-DF2, 7 differences between them of over 0.2 eV (0.61 on average) were 25% off, and 100% had the right sign. So rev-vdW-DF2 missed our pass mark (0.2 eV and 25%, with differences under 50% off and 85% right in sign). Trends between faces are barely tested. No measured case had a halogen, a precursor or a large ligand, or was on Mo or a compound.", "A random 75 early fragments were searched again, about three times as hard and from another seed. In rev-vdW-DF2 that found a state over 0.1 eV lower (3% of a mean formation energy) in 6 of them, by at most 0.8 eV. The larger ones among them had had about 50 to 65 starts on PET-MAD, where later ones have 112."], "first_starts_that_became_something_else_on_PET-MAD": {"[C]1[C]2[CH][CH][CH]12*": 1}, "formation_energy_eV": {"reaction": "5 CH4(g) → cyclo[CCCHCHCH]* + 8.5 H2(g)", "rev-vdW-DF2": 5.5, "r²SCAN+rVV10": 6.25, "optB88-vdW": 5.34, "RPBE": 6.76, "range": "1.42 eV, 24% of their mean size (0.91 eV without RPBE)", "signs": "agree"}, "in_rev-vdW-DF2": {"bonded": "C to 2 Al; C to 1 Al (×3)", "bonds_to_the_slab_Å": {"C1–Al(s)": [2.05, 2.14], "C2–Al(s)": [1.94], "C3–Al(s)": [2.38], "C7–Al(s)": [2.29]}, "own_bonds_Å": {"C1–C2": 1.44, "C2–C3": 1.44, "C3–H4": 1.09, "C3–C5": 1.42, "C5–H6": 1.09, "C1–C7": 1.47, "C5–C7": 1.41, "C7–H8": 1.09}, "bader_charge_e": -2.29, "bader_charges_e": {"C1": -0.97, "C2": -0.76, "C3": -0.34, "H4": 0.04, "C5": -0.05, "H6": 0.04, "C7": -0.28, "H8": 0.04}, "work_function_eV": {"clean": 4.06, "with_it": 3.98}, "largest_move_of_a_slab_atom_Å": 0.79, "poses_and_their_eV_above_it_on_the_structures_mesh": [["C to 2 Al; C to 1 Al (×3)", 0.0], ["C to 1 Al (×3); C to 2 Al", 0.0], ["C to 1 Al; C to 2 Al", 0.13], ["C to 2 Al (×2); C to 1 Al (×3)", 0.37]], "structure_Å": "C1 0.00 0.00 1.62; C2 0.03 -1.44 1.59; C3 1.18 -1.89 2.34; H4 1.33 -2.91 2.71; C5 1.84 -0.74 2.88; H6 2.72 -0.75 3.51; C7 1.16 0.41 2.44; H8 1.39 1.43 2.74; Al(s) -1.34 0.97 0.41; Al(s) 1.51 0.44 0.18; Al(s) -1.10 -2.31 0.28; Al(s) 2.13 -2.64 0.30"}, "notes_on_the_results": {"doubts": ["It moves an atom of the slab by 0.79 Å, so it doesn't simply lie on the face as that was cut."]}, "run_times": ["a search for a fragment's poses with the learned potential PET-MAD (96 atoms): 687 s on 16 vCPUs (AMD EPYC).", "relaxations with a learned potential, and not DFT (96 atoms): 20 s on one shared H100.", "rev-vdW-DF2 relaxation of a slab, 6 runs (88 to 96 atoms): 45 to 721 s each on 16 vCPUs (AMD EPYC, Intel Xeon).", "rev-vdW-DF2 single point on a slab, with a search for lower electronic states, 3 runs (88 to 96 atoms): 29 to 769 s each on 16 vCPUs (AMD EPYC, Intel Xeon).", "r²SCAN+rVV10 single point on a slab, with a search for lower electronic states, 2 runs (88 to 96 atoms): 112 to 162 s each on 16 vCPUs (AMD EPYC).", "optB88-vdW single point on a slab, with a search for lower electronic states, 2 runs (88 to 96 atoms): 32 to 76 s each on 16 vCPUs (AMD EPYC, Intel Xeon).", "RPBE single point on a slab, with a search for lower electronic states, 2 runs (88 to 96 atoms): 31 to 34 s each on 16 vCPUs (AMD EPYC).", "rev-vdW-DF2 force constants of an adsorbate by finite differences in the DFT code, 2 runs (96 atoms): 671 to 1,624 s each on 16 vCPUs (AMD EPYC, Intel Xeon)."]}